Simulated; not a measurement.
{"formula": "CaGeVO5", "space_group": "C2/c", "property": "infrared spectrum", "method": {"name": "r²SCAN+U (U = 1 eV on V), from the harmonic vibrations at Γ and the Born charges, with those charges from Berry phases, and with the electronic permittivity in HSE06", "program": "dft", "known_error": "In our tests of r²SCAN on 200 measured infrared and Raman lines of 41 crystals, half of the frequencies were within 1.6% and nine in ten within 7%, soft ones worst, but no intensity was compared with a measurement; none of those tests was on a magnet."}, "notes": ["In our tests HSE06's electronic permittivity was 5% below the measured one in MnO, and 7 to 25% below PBEsol+U's in four oxides.", "By symmetry, the optical modes are 9Ag + 12Bg, seen in Raman spectra alone; and 11Au + 13Bu, seen in infrared spectra alone.", "Only a few kinds of bond are examined in naming a mode's motion, so it may also stretch others.", "The lines are at their harmonic, transverse frequencies, and a negative one is imaginary. Stability away from Γ wasn't calculated. Intensities are areas, averaged over directions and for a mole of the formula as it's written. A relative one has the largest as 100, and is null where symmetry forbids the line. Brackets give the direction of the field that is absorbed. Only the main shares of the kinetic energy are given.", "The remaining notes are on the crystal's structure and ground state.", "r²SCAN+U can choose the wrong magnetic order, or give one to a crystal that really has none.", "A U can give moments to a compound with one d electron that really has none, as it does the metal SrVO₃, and VO₂, whose ions really pair."], "caution": "Some of these results are doubtful; see the notes after them.", "values": {"infrared_active_lines": 24, "strongest_line_cm-1": null, "as_calculated_for_the_unstable_structure": {"strongest_line_cm-1": null, "its_intensity_km_per_mol": null, "total_intensity_km_per_mol": 11789, "highest_polar_longitudinal_frequency_cm-1": 885, "lines": [{"frequency_cm-1": -244, "symmetry": "Bu (⊥ b)", "relative_intensity": 100, "raman_active": false, "kinetic_energy": "V 71%, O 25%", "motion": "stretches V–O"}, {"frequency_cm-1": 68, "symmetry": "Bg", "relative_intensity": null, "raman_active": true, "kinetic_energy": "Ca 52%, O 43%"}, {"frequency_cm-1": 123, "symmetry": "Bu (⊥ b)", "relative_intensity": 3, "raman_active": false, "kinetic_energy": "Ca 69%, O 18%"}, {"frequency_cm-1": 127, "symmetry": "Bg", "relative_intensity": null, "raman_active": true, "kinetic_energy": "Ge 44%, O 39%, Ca 17%"}, {"frequency_cm-1": 139, "symmetry": "Ag", "relative_intensity": null, "raman_active": true, "kinetic_energy": "O 40%, Ge 39%, Ca 21%"}, {"frequency_cm-1": 161, "symmetry": "Au (∥ b)", "relative_intensity": 0, "raman_active": false, "kinetic_energy": "O 55%, V 32%"}, {"frequency_cm-1": 173, "symmetry": "Bu (⊥ b)", "relative_intensity": 4, "raman_active": false, "kinetic_energy": "O 35%, V 22%, Ge 22%"}, {"frequency_cm-1": 177, "symmetry": "Bg", "relative_intensity": null, "raman_active": true, "kinetic_energy": "Ge 38%, Ca 34%, O 28%"}, {"frequency_cm-1": 206, "symmetry": "Bu (⊥ b)", "relative_intensity": 6, "raman_active": false, "kinetic_energy": "Ca 40%, O 35%"}, {"frequency_cm-1": 211, "symmetry": "Bg", "relative_intensity": null, "raman_active": true, "kinetic_energy": "O 58%, Ca 30%"}, {"frequency_cm-1": 222, "symmetry": "Bu (⊥ b)", "relative_intensity": 0, "raman_active": false, "kinetic_energy": "O 70%, Ca 17%"}, {"frequency_cm-1": 229, "symmetry": "Au (∥ b)", "relative_intensity": 2, "raman_active": false, "kinetic_energy": "O 49%, Ca 24%, Ge 19%"}, {"frequency_cm-1": 244, "symmetry": "Ag", "relative_intensity": null, "raman_active": true, "kinetic_energy": "O 63%, Ge 26%"}, {"frequency_cm-1": 246, "symmetry": "Bg", "relative_intensity": null, "raman_active": true, "kinetic_energy": "Ca 58%, Ge 26%, O 15%"}, {"frequency_cm-1": 258, "symmetry": "Ag", "relative_intensity": null, "raman_active": true, "kinetic_energy": "Ca 65%, O 34%"}, {"frequency_cm-1": 271, "symmetry": "Au (∥ b)", "relative_intensity": 17, "raman_active": false, "kinetic_energy": "Ca 48%, O 38%"}, {"frequency_cm-1": 295, "symmetry": "Au (∥ b)", "relative_intensity": 0, "raman_active": false, "kinetic_energy": "O 63%, V 33%"}, {"frequency_cm-1": 304, "symmetry": "Bu (⊥ b)", "relative_intensity": 12, "raman_active": false, "kinetic_energy": "O 79%"}, {"frequency_cm-1": 314, "symmetry": "Bg", "relative_intensity": null, "raman_active": true, "kinetic_energy": "O 81%, Ge 17%"}, {"frequency_cm-1": 319, "symmetry": "Bu (⊥ b)", "relative_intensity": 3, "raman_active": false, "kinetic_energy": "O 44%, V 44%"}, {"frequency_cm-1": 327, "symmetry": "Ag", "relative_intensity": null, "raman_active": true, "kinetic_energy": "O 100%"}, {"frequency_cm-1": 336, "symmetry": "Bu (⊥ b)", "relative_intensity": 25, "raman_active": false, "kinetic_energy": "O 65%, V 25%"}, {"frequency_cm-1": 339, "symmetry": "Bg", "relative_intensity": null, "raman_active": true, "kinetic_energy": "O 92%"}, {"frequency_cm-1": 339, "symmetry": "Au (∥ b)", "relative_intensity": 8, "raman_active": false, "kinetic_energy": "O 50%, V 46%"}, {"frequency_cm-1": 367, "symmetry": "Bu (⊥ b)", "relative_intensity": 11, "raman_active": false, "kinetic_energy": "V 47%, O 30%, Ge 20%", "motion": "stretches V–O"}, {"frequency_cm-1": 391, "symmetry": "Au (∥ b)", "relative_intensity": 5, "raman_active": false, "kinetic_energy": "O 63%, V 31%"}, {"frequency_cm-1": 399, "symmetry": "Ag", "relative_intensity": null, "raman_active": true, "kinetic_energy": "O 96%"}, {"frequency_cm-1": 420, "symmetry": "Ag", "relative_intensity": null, "raman_active": true, "kinetic_energy": "O 87%"}, {"frequency_cm-1": 422, "symmetry": "Au (∥ b)", "relative_intensity": 0, "raman_active": false, "kinetic_energy": "O 75%"}, {"frequency_cm-1": 436, "symmetry": "Bu (⊥ b)", "relative_intensity": 21, "raman_active": false, "kinetic_energy": "O 91%", "motion": "stretches V–O"}, {"frequency_cm-1": 437, "symmetry": "Bg", "relative_intensity": null, "raman_active": true, "kinetic_energy": "O 84%"}, {"frequency_cm-1": 448, "symmetry": "Bg", "relative_intensity": null, "raman_active": true, "kinetic_energy": "O 88%"}, {"frequency_cm-1": 455, "symmetry": "Au (∥ b)", "relative_intensity": 4, "raman_active": false, "kinetic_energy": "O 63%, V 29%"}, {"frequency_cm-1": 473, "symmetry": "Bu (⊥ b)", "relative_intensity": 9, "raman_active": false, "kinetic_energy": "O 72%, V 16%", "motion": "stretches V–O"}, {"frequency_cm-1": 488, "symmetry": "Ag", "relative_intensity": null, "raman_active": true, "kinetic_energy": "O 94%"}, {"frequency_cm-1": 558, "symmetry": "Au (∥ b)", "relative_intensity": 3, "raman_active": false, "kinetic_energy": "V 70%, O 29%", "motion": "stretches V–O"}, {"frequency_cm-1": 665, "symmetry": "Bg", "relative_intensity": null, "raman_active": true, "kinetic_energy": "O 91%", "motion": "stretches V–O and Ge–O"}, {"frequency_cm-1": 702, "symmetry": "Bu (⊥ b)", "relative_intensity": 21, "raman_active": false, "kinetic_energy": "O 85%", "motion": "stretches Ge–O"}, {"frequency_cm-1": 725, "symmetry": "Au (∥ b)", "relative_intensity": 19, "raman_active": false, "kinetic_energy": "O 86%", "motion": "stretches Ge–O"}, {"frequency_cm-1": 733, "symmetry": "Bg", "relative_intensity": null, "raman_active": true, "kinetic_energy": "O 86%", "motion": "stretches Ge–O"}, {"frequency_cm-1": 750, "symmetry": "Bu (⊥ b)", "relative_intensity": 10, "raman_active": false, "kinetic_energy": "O 87%", "motion": "stretches Ge–O"}, {"frequency_cm-1": 752, "symmetry": "Ag", "relative_intensity": null, "raman_active": true, "kinetic_energy": "O 87%", "motion": "stretches Ge–O"}, {"frequency_cm-1": 819, "symmetry": "Au (∥ b)", "relative_intensity": 0, "raman_active": false, "kinetic_energy": "O 97%", "motion": "stretches Ge–O and V–O"}, {"frequency_cm-1": 835, "symmetry": "Ag", "relative_intensity": null, "raman_active": true, "kinetic_energy": "O 99%", "motion": "stretches Ge–O and V–O"}, {"frequency_cm-1": 879, "symmetry": "Bg", "relative_intensity": null, "raman_active": true, "kinetic_energy": "O 94%", "motion": "stretches V–O"}]}}, "structure": {"cell": {"a": 6.646, "b": 8.853, "c": 7.005, "beta": 113.39}, "sites": [["Ca", "4e", 0, 0.3284, 0.25], ["Ge", "4e", 0, 0.6831, 0.25], ["V", "4a", 0, 0, 0], ["O", "4e", 0, 0.0596, 0.25], ["O", "8f", 0.1081, 0.2069, 0.6053], ["O", "8f", 0.1898, 0.4426, 0.9208]], "relaxed_in": "r²SCAN+U (U = 1 eV on V)", "starting_structure": "a calculated one from the Alexandria database"}, "ground_state": {"method": "r²SCAN+U", "program": "dft", "energy_above_hull_meV_per_atom": 13, "magnetic_order": "antiferromagnetic"}, "notes_on_the_results": {"notes": ["The mode at 244i cm⁻¹ would give the strongest line if its frequency were real. No line or strength counts as a value, since the structure is unstable.", "The Born charges, as means over directions and each element's atoms, are 2.50 for Ca, 3.61 for Ge, 6.34 for V and −2.49 for O. A line's dipole needn't follow from the mean Born charges, since their principal values run from 4.12 to 9.90 for V and from −7.71 to −1.11 for O.", "An imaginary frequency means that in r²SCAN+U the crystal would distort along that vibration. Moving the atoms along the vibration at 244i cm⁻¹ would lower the space group to Cc."]}, "run_times": {"this_property": ["r²SCAN+U finite-difference Γ-point phonons with their ground state (32 atoms, 60 k-points, spin-polarised): 14 min on 16 vCPUs (AMD EPYC).", "r²SCAN+U single point with Berry-phase polarisation, 25 runs (32 atoms, 180 k-points, spin-polarised): 34 s to 2.9 min each on 16 vCPUs (AMD EPYC), summing to 57 min.", "HSE06 single point (32 atoms, 24 k-points, spin-polarised): 13 min on 16 vCPUs (AMD EPYC).", "HSE06 DFPT permittivity and Born charges with their ground state (32 atoms, 24 k-points, further k-points of its own for the field's response, spin-polarised): 8.8 min on 32 vCPUs (Intel Xeon).", "Together these used 27 vCPU-hours."]}}